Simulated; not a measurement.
{"formula": "GeSb4Te7", "space_group": "P-3m1", "property": "vacancy", "of": {"defect": "Sb vacancy", "site": ["Sb", "2d", "1/3", "2/3", 0.1528], "ends_as": "Ge on Sb's site, 4.4 Å from a vacancy of Ge", "charge": 0}, "method": {"name": "r²SCAN+rVV10 supercell, relaxed in a fixed cell", "program": "dft", "known_error": "In 25 pure metals the vacancy's energy was 0.3 eV from the measured one on average and up to 1.1 eV off, and five vacancies other than O's in compounds with a gap were 0.2 to 1.1 eV too low; no alloy or metallic compound was checked, and of magnetic compounds only two oxides, whose O vacancies were 0.3 and 0.9 eV too high."}, "notes": ["It is in a supercell of 84 atoms that repeats every 11.3 Å.", "This functional tends to spread holes that may really be localised, with a distortion and a deep level, and no starting structure was made to localise a single one.", "Only the neutral defect was calculated, though in a crystal with a gap a charged one may cost less.", "An element's sites are numbered in the order in which the structure lists them.", "The values leave out spin–orbit coupling.", "The remaining notes are on the crystal's structure and ground state.", "Without spin–orbit coupling, a narrow gap in r²SCAN+rVV10 of a compound of Sb, Te, Hg or Tl can be too wide as well as too narrow.", "With spin–orbit coupling a gap in r²SCAN+rVV10 is usually too narrow, so it needn't be nearer the real one than the gap without."], "caution": "Some of these results are doubtful; see the notes after them.", "structure": {"cell": {"a": 4.27, "c": 24.055}, "sites": [["Ge", "1a", 0, 0, 0], ["Sb", "2d", "1/3", "2/3", 0.1528], ["Sb", "2d", "1/3", "2/3", 0.4176], ["Te", "1b", 0, 0, 0.5], ["Te", "2c", 0, 0, 0.2234], ["Te", "2d", "1/3", "2/3", 0.6533], ["Te", "2d", "1/3", "2/3", 0.9304]], "relaxed_in": "r²SCAN+rVV10", "starting_structure": "a calculated one from the Materials Project"}, "values": {"formation_energy_with_its_atom_put_in_its_element_eV": -0.15, "the_same_with_no_atom_moved_eV": 1.05, "element_as": "rhombohedral Sb (space group R-3m)", "change_of_net_moment_muB": null}, "ground_state": {"method": "r²SCAN+rVV10", "program": "dft", "energy_above_hull_meV_per_atom": 2, "magnetic_order": "none"}, "notes_on_the_results": {"notes": ["Of the sites that DFT relaxed, the cheapest is Sb1. Since its energy is below zero, the perfect crystal would give up some Sb to the element.", "Relaxing moves the nearest atoms: 6 Te by 0.02 to 0.14 Å inwards. One Ge atom moves into the empty site and leaves its own, so the defect is an antisite, 4.4 Å from a vacancy of Ge. The distances that shorten by 0.4 Å or more, to under 3.6 Å, are 2 Ge–Te from 6.86 to 2.79 Å, 1 Ge–Te from 5.37 to 2.84 Å and 1 Ge–Te from 5.21 to 3.24 Å.", "It has no moment in this cell, where both spins share an odd number of electrons equally, though a lone vacancy would have at least one unpaired. The crystal's gap in r²SCAN+rVV10 is 0.31 eV, and the vacancy leaves 3.0 holes in the valence band or near it. Electrons or holes crowd the band of so small a cell, and an estimate of that, 0.90 eV, has been taken off the energy. Even so, the vacancy's energy can lie 0.5 eV from a lone one's.", "A learned potential (PET-OMat) gave DFT its first guesses, and found no other low minimum by pushing the atoms around this vacancy. Six further starting structures for DFT had a new bond between two of the vacancy's anions. Those gave no clearly lower form. The potential also relaxed nearby atoms of other elements into the empty site. Only its lowest result was a further starting structure for DFT, with one Ge moved in from 4.4 Å away. That led to the lowest form. No run began with a new bond between the anions around the site that the Ge left, which might lower the form with the moved Ge. A form with the site still empty could persist behind a barrier, which wasn't calculated. Such a starting structure might lower another site too. Such a search can miss a still lower form. Also relaxed: Sb1 from its first guess, 0.50 eV higher (its largest move is Ge's 0.22 Å); Sb2, 0.61 eV higher (its largest move is Sb's 0.21 Å). Part of that comparison is only on the relaxation's coarser k-points."]}, "run_times": {"this_property": ["The learned potential PET-OMat, relaxations of a supercell with a vacancy (83 atoms, 2 defect positions): 37 s on 16 vCPUs (Intel Xeon).", "r²SCAN+rVV10 relaxation in a fixed cell, 10 runs (4 k-points): from 61 s (83 atoms, 5 steps) to 4.2 min (84 atoms, 6 steps) on 16 vCPUs, summing to 23 min.", "r²SCAN+rVV10 single point, 25 runs: from 24 s (12 atoms, 168 k-points) to 11 min (83 atoms, 24 k-points) on 16 vCPUs, summing to 61 min.", "r²SCAN+rVV10 single point (12 atoms, 28 k-points): 11 s on 4 vCPUs (AMD EPYC).", "Together these used 22 vCPU-hours.", "Its runs, timed or not, include those on the perfect crystal, but not any shared ones behind its element's energy.", "Besides those, the learned potential PET-OMat, relaxations with an atom of another element moved into the empty site: 10 min on 16 vCPUs (Intel Xeon), for 64 vacancies at once."]}}